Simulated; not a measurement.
{"series": "The ions of MoClₙ(NH2), in the gas", "what_changes": "the number of Cl ligands, n", "about": "These values are gathered from the members' own records, and the series may have further members that aren't given here. A pair of members is compared in the methods that have both. The methods disagree on it if two put it in opposite orders, each by more than any stated margin, and it's otherwise too close to tell if one is within that margin. Signs are counted likewise. A percentage is null where the mean size is within the margin. Agreement between methods doesn't show that they're right.", "quantities": [{"quantity": "the vertical ionisation energy, in eV", "methods_and_checks": ["Single points in PySCF, in a triple-zeta basis with diffuse functions (quadruple zeta for CCSD(T)), on ωB97X-D3(BJ) structures, with a shared spin–orbit shift and, unless the value is vertical, zero-point energy. A member may never have been made. The check that follows covers only the members that are marked as within it. On 24 measured vertical ionisation energies of transition metals' compounds (d⁰ and d¹⁰ halides and oxides, metallocenes and two carbonyls), ωB97M-V is off by a mean of 0.22 eV (2.3%), which passes the limit of 5% that was set beforehand, as do its trends."], "members": [{"member": "Mo(NH2)", "note": "Mo(NH2) keeps 1 imaginary mode, of up to 197i cm⁻¹, which pushing the atoms that way didn't remove.", "ωB97M-V": 6.81, "PBE0-D3(BJ)": 6.83, "r²SCAN-D4": 6.83, "B2GP-PLYP-D3(BJ)": 6.87, "CCSD(T)": 6.78}, {"member": "MoCl(NH2)", "ωB97M-V": 8.02, "PBE0-D3(BJ)": 8.07, "r²SCAN-D4": 8.12, "B2GP-PLYP-D3(BJ)": 8.08, "CCSD(T)": 8.13}, {"member": "MoCl2(NH2)", "ωB97M-V": 8.7, "PBE0-D3(BJ)": 8.58, "r²SCAN-D4": 8.33, "B2GP-PLYP-D3(BJ)": 8.48, "CCSD(T)": 8.56}, {"member": "MoCl3(NH2)", "ωB97M-V": 8.47, "PBE0-D3(BJ)": 8.29, "r²SCAN-D4": 8.02, "B2GP-PLYP-D3(BJ)": 8.09, "CCSD(T)": 8.2}, {"member": "MoCl4(NH2)", "note": "ωB97M-V is 0.37 eV from CCSD(T) for this value, so the main value is unsure. CCSD(T) is unsure, since its triples move it by 0.64 eV for this value.", "ωB97M-V": 9.37, "PBE0-D3(BJ)": 9.09, "r²SCAN-D4": 8.74, "B2GP-PLYP-D3(BJ)": 8.73, "CCSD(T)": 9.0}, {"member": "MoCl5(NH2)", "note": "In the reference determinant of CCSD(T), MoCl5(NH2)⁺ at the neutral's structure is a mixture of spins (⟨S²⟩ is 1.16, against 0.75 for a pure doublet), which makes CCSD(T) less sure.", "ωB97M-V": 10.53, "PBE0-D3(BJ)": 10.16, "r²SCAN-D4": 9.89, "B2GP-PLYP-D3(BJ)": 10.4, "CCSD(T)": 10.55}], "agreement": {"margin": 0.05, "all methods": {"on_each_member's_sign": {"agree": 6, "disagree": 0}, "on_each_pair's_order": {"agree": 14, "disagree": 1}}, "PBE0-D3(BJ) against ωB97M-V": {"on_each_member's_sign": {"agree": 6, "disagree": 0}, "on_each_pair's_order": {"agree": 15, "disagree": 0}, "mean_difference": -0.147, "mean_absolute_difference_as_percent_of_the_mean_size": 2.0, "mean_absolute_difference_in_changes_between_members_as_percent_of_their_mean_size": 13.4}, "r²SCAN-D4 against ωB97M-V": {"on_each_member's_sign": {"agree": 6, "disagree": 0}, "on_each_pair's_order": {"agree": 14, "disagree": 1}, "mean_difference": -0.328, "mean_absolute_difference_as_percent_of_the_mean_size": 4.3, "mean_absolute_difference_in_changes_between_members_as_percent_of_their_mean_size": 25.0}, "B2GP-PLYP-D3(BJ) against ωB97M-V": {"on_each_member's_sign": {"agree": 6, "disagree": 0}, "on_each_pair's_order": {"agree": 14, "disagree": 0, "too_close_to_tell": 1}, "mean_difference": -0.208, "mean_absolute_difference_as_percent_of_the_mean_size": 2.9, "mean_absolute_difference_in_changes_between_members_as_percent_of_their_mean_size": 21.5}, "CCSD(T) against ωB97M-V": {"on_each_member's_sign": {"agree": 6, "disagree": 0}, "on_each_pair's_order": {"agree": 15, "disagree": 0}, "mean_difference": -0.113, "mean_absolute_difference_as_percent_of_the_mean_size": 1.8, "mean_absolute_difference_in_changes_between_members_as_percent_of_their_mean_size": 14.8}}}, {"quantity": "the adiabatic ionisation energy, in eV", "methods_and_checks": ["Single points in PySCF, in a triple-zeta basis with diffuse functions (quadruple zeta for CCSD(T)), on ωB97X-D3(BJ) structures, with a shared spin–orbit shift and, unless the value is vertical, zero-point energy. A member may never have been made. Each ion has the lowest form that any start reached. Other isomers weren't searched for, and may lie lower. The check that follows covers only the members that are marked as within it. On 23 measured adiabatic ionisation energies of transition metals' compounds (small oxides, carbonyls, Cp compounds and three monofluorides), ωB97M-V is off by a mean of 0.22 eV (2.9%), which passes the limit of 5% that was set beforehand, as do its trends."], "members": [{"member": "Mo(NH2)", "note": "Mo(NH2) keeps 1 imaginary mode, of up to 197i cm⁻¹, which pushing the atoms that way didn't remove.", "ωB97M-V": 6.75, "PBE0-D3(BJ)": 6.77, "r²SCAN-D4": 6.78, "B2GP-PLYP-D3(BJ)": 6.73, "CCSD(T)": 6.71}, {"member": "MoCl(NH2)", "ωB97M-V": 7.67, "PBE0-D3(BJ)": 7.66, "r²SCAN-D4": 7.59, "B2GP-PLYP-D3(BJ)": 7.64, "CCSD(T)": 7.7}, {"member": "MoCl2(NH2)", "ωB97M-V": 8.34, "PBE0-D3(BJ)": 8.25, "r²SCAN-D4": 8.08, "B2GP-PLYP-D3(BJ)": 8.2, "CCSD(T)": 8.28}, {"member": "MoCl3(NH2)", "ωB97M-V": 8.15, "PBE0-D3(BJ)": 7.97, "r²SCAN-D4": 7.79, "B2GP-PLYP-D3(BJ)": 7.82, "CCSD(T)": 7.97}, {"member": "MoCl4(NH2)", "ωB97M-V": 9.2, "PBE0-D3(BJ)": 8.94, "r²SCAN-D4": 8.68, "B2GP-PLYP-D3(BJ)": 8.65, "CCSD(T)": 8.9}, {"member": "MoCl5(NH2)", "note": "MoCl5(NH2)⁺ has 1 stretched or broken Mo–Cl bond (3.77 Å) and 1 new Cl–Cl contact at a bonding distance (1.98 Å). So this value isn't comparable with an intact ion's. ωB97M-V is 0.45 eV from CCSD(T) for this value, so the main value is unsure. CCSD(T) is unsure, since its triples move it by 0.61 eV for this value. Its own record has more doubts.", "ωB97M-V": 8.46, "PBE0-D3(BJ)": 8.7, "r²SCAN-D4": 9.08, "B2GP-PLYP-D3(BJ)": 9.27, "CCSD(T)": 8.91}], "agreement": {"margin": 0.05, "all methods": {"on_each_member's_sign": {"agree": 6, "disagree": 0}, "on_each_pair's_order": {"agree": 14, "disagree": 1}}, "PBE0-D3(BJ) against ωB97M-V": {"on_each_member's_sign": {"agree": 6, "disagree": 0}, "on_each_pair's_order": {"agree": 15, "disagree": 0}, "mean_difference": -0.0467, "mean_absolute_difference_as_percent_of_the_mean_size": 1.6, "mean_absolute_difference_in_changes_between_members_as_percent_of_their_mean_size": 21.5}, "r²SCAN-D4 against ωB97M-V": {"on_each_member's_sign": {"agree": 6, "disagree": 0}, "on_each_pair's_order": {"agree": 14, "disagree": 1}, "mean_difference": -0.095, "mean_absolute_difference_as_percent_of_the_mean_size": 3.9, "mean_absolute_difference_in_changes_between_members_as_percent_of_their_mean_size": 47.6}, "B2GP-PLYP-D3(BJ) against ωB97M-V": {"on_each_member's_sign": {"agree": 6, "disagree": 0}, "on_each_pair's_order": {"agree": 14, "disagree": 1}, "mean_difference": -0.0433, "mean_absolute_difference_as_percent_of_the_mean_size": 3.9, "mean_absolute_difference_in_changes_between_members_as_percent_of_their_mean_size": 52.9}, "CCSD(T) against ωB97M-V": {"on_each_member's_sign": {"agree": 6, "disagree": 0}, "on_each_pair's_order": {"agree": 14, "disagree": 0, "too_close_to_tell": 1}, "mean_difference": -0.0167, "mean_absolute_difference_as_percent_of_the_mean_size": 2.2, "mean_absolute_difference_in_changes_between_members_as_percent_of_their_mean_size": 29.7}}}, {"quantity": "the adiabatic electron affinity, in eV", "methods_and_checks": ["Single points in PySCF, in a triple-zeta basis with diffuse functions (quadruple zeta for CCSD(T)), on ωB97X-D3(BJ) structures, with a shared spin–orbit shift and, unless the value is vertical, zero-point energy. A member may never have been made. Each ion has the lowest form that any start reached. Other isomers weren't searched for, and may lie lower. The check that follows covers only the members that are marked as within it. On 36 measured adiabatic electron affinities of transition metals' compounds (mostly oxides and carbonyls, with only two halides), ωB97M-V is off by a mean of 0.20 eV (9.8%), which passes the limit of 12% that was set beforehand, as do its trends."], "members": [{"member": "Mo(NH2)", "note": "Mo(NH2) keeps 1 imaginary mode, of up to 197i cm⁻¹, which pushing the atoms that way didn't remove.", "ωB97M-V": 0.61, "PBE0-D3(BJ)": 0.4, "r²SCAN-D4": 0.4, "B2GP-PLYP-D3(BJ)": 0.51, "CCSD(T)": 0.69}, {"member": "MoCl(NH2)", "note": "The quartet of MoCl(NH2)⁻ lies too close to its sextet to be sure of its spin.", "ωB97M-V": 1.13, "PBE0-D3(BJ)": 1.14, "r²SCAN-D4": 1.1, "B2GP-PLYP-D3(BJ)": 1.12, "CCSD(T)": 1.2}, {"member": "MoCl2(NH2)", "ωB97M-V": 1.56, "PBE0-D3(BJ)": 1.45, "r²SCAN-D4": 1.42, "B2GP-PLYP-D3(BJ)": 1.45, "CCSD(T)": 1.52}, {"member": "MoCl3(NH2)", "ωB97M-V": 2.51, "PBE0-D3(BJ)": 2.3, "r²SCAN-D4": 2.18, "B2GP-PLYP-D3(BJ)": 2.29, "CCSD(T)": 2.45}, {"member": "MoCl4(NH2)", "ωB97M-V": 3.93, "PBE0-D3(BJ)": 3.64, "r²SCAN-D4": 3.43, "B2GP-PLYP-D3(BJ)": 3.57, "CCSD(T)": 3.77}, {"member": "MoCl5(NH2)", "note": "In the reference determinant of B2GP-PLYP-D3(BJ), MoCl5(NH2)⁻ is a mixture of spins (⟨S²⟩ is 0.93, against 0.75 for a pure doublet), which makes B2GP-PLYP-D3(BJ) less sure.", "ωB97M-V": 4.66, "PBE0-D3(BJ)": 4.34, "r²SCAN-D4": 4.1, "B2GP-PLYP-D3(BJ)": 3.95, "CCSD(T)": 4.36}], "agreement": {"margin": 0.05, "all methods": {"on_each_member's_sign": {"agree": 6, "disagree": 0}, "on_each_pair's_order": {"agree": 15, "disagree": 0}}, "PBE0-D3(BJ) against ωB97M-V": {"on_each_member's_sign": {"agree": 6, "disagree": 0}, "on_each_pair's_order": {"agree": 15, "disagree": 0}, "mean_difference": -0.188, "mean_absolute_difference_as_percent_of_the_mean_size": 8.0, "mean_absolute_difference_in_changes_between_members_as_percent_of_their_mean_size": 7.4}, "r²SCAN-D4 against ωB97M-V": {"on_each_member's_sign": {"agree": 6, "disagree": 0}, "on_each_pair's_order": {"agree": 15, "disagree": 0}, "mean_difference": -0.295, "mean_absolute_difference_as_percent_of_the_mean_size": 12.3, "mean_absolute_difference_in_changes_between_members_as_percent_of_their_mean_size": 13.0}, "B2GP-PLYP-D3(BJ) against ωB97M-V": {"on_each_member's_sign": {"agree": 6, "disagree": 0}, "on_each_pair's_order": {"agree": 15, "disagree": 0}, "mean_difference": -0.252, "mean_absolute_difference_as_percent_of_the_mean_size": 10.5, "mean_absolute_difference_in_changes_between_members_as_percent_of_their_mean_size": 14.8}, "CCSD(T) against ωB97M-V": {"on_each_member's_sign": {"agree": 6, "disagree": 0}, "on_each_pair's_order": {"agree": 15, "disagree": 0}, "mean_difference": -0.0683, "mean_absolute_difference_as_percent_of_the_mean_size": 4.9, "mean_absolute_difference_in_changes_between_members_as_percent_of_their_mean_size": 8.8}}}, {"quantity": "the peak of the total cross section for ionisation by electrons, in Å²", "methods_and_checks": ["The binary-encounter-Bethe (BEB) model, on PySCF's Hartree–Fock orbitals with its threshold moved to DFT's ionisation energy, or on G₀W₀'s levels from ωB97X-D3(BJ). Both have core potentials beyond Ne. On 1 measured peak cross section of a transition metal's compound, BEB on Hartree–Fock's levels is off by 0.30 Å² (2.0%), but that is too few to judge."], "members": [{"member": "Mo(NH2)", "note": "Mo(NH2) keeps 1 imaginary mode, of up to 197i cm⁻¹, which pushing the atoms that way didn't remove.", "BEB on Hartree–Fock's levels": 8.99, "BEB on G₀W₀'s levels": 10.4}, {"member": "MoCl(NH2)", "BEB on Hartree–Fock's levels": 10.9, "BEB on G₀W₀'s levels": 12.7}, {"member": "MoCl2(NH2)", "BEB on Hartree–Fock's levels": 13.1, "BEB on G₀W₀'s levels": 15.3}, {"member": "MoCl3(NH2)", "BEB on Hartree–Fock's levels": 15.5, "BEB on G₀W₀'s levels": 18.3}, {"member": "MoCl4(NH2)", "BEB on Hartree–Fock's levels": 18.2, "BEB on G₀W₀'s levels": 21.6}, {"member": "MoCl5(NH2)", "BEB on Hartree–Fock's levels": 21.2, "BEB on G₀W₀'s levels": 25.4}], "agreement": {"BEB on G₀W₀'s levels against BEB on Hartree–Fock's levels": {"on_each_member's_sign": {"agree": 6, "disagree": 0}, "on_each_pair's_order": {"agree": 15, "disagree": 0}, "mean_difference": 2.64, "mean_absolute_difference_as_percent_of_the_mean_size": 18.0, "mean_absolute_difference_in_changes_between_members_as_percent_of_their_mean_size": 22.7}}}, {"quantity": "the mean static electronic polarisability, in Å³", "methods_and_checks": ["ωB97M-V without its VV10 term, in PySCF, with all electrons in x2c-TZVPPall and diffuse functions. The polarisability is the electronic part alone, from the dipole in small static fields. The check that follows covers only the members that are marked as within it. On 16 measured polarisabilities (of hydrides, halides, three metallocenes and OsO4), ωB97M-V is off by a mean of 0.31 Å³ (3.6%), which passes the limit of 6% that was set beforehand, as do its trends."], "members": [{"member": "Mo(NH2)", "note": "Mo(NH2) keeps 1 imaginary mode, of up to 197i cm⁻¹, which pushing the atoms that way didn't remove.", "ωB97M-V": 11.2}, {"member": "MoCl(NH2)", "ωB97M-V": 10.7}, {"member": "MoCl2(NH2)", "ωB97M-V": 11.8}, {"member": "MoCl3(NH2)", "ωB97M-V": 14.3}, {"member": "MoCl4(NH2)", "ωB97M-V": 17.8}, {"member": "MoCl5(NH2)", "ωB97M-V": 20.8}]}]}